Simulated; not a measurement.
{"formula": "BaSrAs", "space_group": "F-43m", "property": "relaxed structure and formation energy", "method": {"name": "r²SCAN+rVV10", "program": "dft"}, "notes": ["A learned potential took the relaxation's first steps, and DFT finished it. No distortion of lower symmetry was looked for, except any that an order of spins or orbitals brings, so the crystal may be unstable against one.", "The formation energy is relative to bcc Ba, fcc Sr (ferromagnetic in r²SCAN+rVV10, unlike the real metal; the moments lower that metal by about 8 meV per Sr atom) and grey As."], "caution": "Some of these results are doubtful; see the notes after them.", "structure": {"cell": {"a": 7.632}, "sites": [["Ba", "4a", 0, 0, 0], ["Sr", "4b", 0.5, 0.5, 0.5], ["As", "4c", 0.25, 0.25, 0.25]], "relaxed_in": "r²SCAN+rVV10", "before_relaxation": {"source": "a calculated one from the Open Quantum Materials Database", "space_group": "F-43m", "cell": {"a": 7.693}, "sites": [["Ba", "4a", 0, 0, 0], ["Sr", "4b", 0.5, 0.5, 0.5], ["As", "4c", 0.25, 0.25, 0.25]]}}, "values": {"formation_energy_eV_per_atom": -1.087, "cohesive_energy_eV_per_atom": 3.5, "band_gap_eV": 0.0, "states_at_fermi_level_per_eV_per_atom": null, "unenhanced_sommerfeld_coefficient_mJ_per_K2_per_mol_of_atoms": null, "density_g_per_cm3": 4.48, "volume_Å3_per_atom": 37.04, "magnetic_order": "antiferromagnetic", "kind_of_order_is_decided_in_this_method": true, "net_moment_μB_per_formula_unit": 0.0, "dimensions_of_bonding": 3, "is_polar": false, "nearest_neighbours_Å": {"Ba–As": 3.3, "Sr–As": 3.3}, "neighbours": {"Ba": "4 As at 3.30 Å [BaAs₄ tetrahedron]", "Sr": "4 As at 3.30 Å [SrAs₄ tetrahedron]", "As": "4 Sr at 3.30 Å and 4 Ba at 3.30 Å [AsSr₄Ba₄ cube]"}, "shortest_distances_of_other_pairs_Å": {"Ba–Sr": 3.82}, "energy_above_hull_meV_per_atom": null}, "notes_on_the_results": {"notes": ["The energy above the hull has no value, since the competing phases weren't searched for spins that no one atom holds, which could lower them too. Nor were the elements, so the formation energy may be too low. The crystal's state without spin lies at least 76 meV per atom above the hull, by our list of measured and predicted phases in the same method, and perhaps much more.", "Through its 4 As, Ba shares edges with 6 Sr, and corners with 12 Ba (Ba–As–Ba 109°) and 4 Sr. Through its 4 As, Sr shares edges with 6 Ba, and corners with 4 Ba and 12 Sr (Sr–As–Sr 109°).", "The spin density's absolute value adds up to 0.57 μB per formula unit, and the moments within atomic spheres, without their signs, to 0.05. Before it's relaxed, this state lies 12.4 meV per atom below the one without spin. DFT often gives a metal weak moments that the real one lacks, so this one's may not be real.", "In its magnetic order, a distortion shifts atoms by up to 0.01 Å, which is averaged out in the structure that is given.", "It has no gap, as the valence and conduction bands overlap, by at least 0.10 eV.", "No value is given for the states at the Fermi level or the Sommerfeld coefficient, since the states vary too steeply with energy there for an average to describe them."], "on_the_method": {"known_error": "On compounds with a large volume per atom in our tests, it missed measured formation enthalpies by 0.06 eV per atom and volumes by 1.7% on average. Its competing phases and elements may have used any of our builds. Put on one zero, their energies agreed within 0.13 meV per atom in nine of ten, but about one magnetic run in fifty ended in another state."}}, "run_times": {"relaxation_and_ground_state": ["The learned potential PET-MAD, first guess at the structure, which DFT may not use (3 atoms): 15 s on 4 vCPUs (AMD EPYC).", "r²SCAN+rVV10 single point, 3 runs (3 atoms): from 5 s (7×7×7 k-mesh, light settings) to 10 s (5×5×5 k-mesh, spin-polarised) on 4 vCPUs (Intel Xeon), summing to 22 s.", "r²SCAN+rVV10 relaxation, 2 runs (3 atoms, 7×7×7 k-mesh, spin-polarised, 4 steps): 16 s each on 4 vCPUs (Intel Xeon).", "r²SCAN+rVV10 relaxation (3 atoms, 2,000 k-points, 4 steps): 9 s on 16 vCPUs (Intel Xeon).", "r²SCAN+rVV10 single point, 11 runs: from 4 s (3 atoms, 128 k-points, light settings) to 2.5 min (6 atoms, 1,372 k-points, spin-polarised) on 4 vCPUs (Intel Xeon), summing to 4.4 min.", "r²SCAN+rVV10 relaxation (6 atoms, 1,372 k-points, spin-polarised, 4 steps): 2.5 min on 16 vCPUs (Intel Xeon).", "r²SCAN+rVV10 single point with band energies, 3 runs (6 atoms, 1,372 k-points, spin-polarised): from 91 s (bands at 27 k-points) to 2.0 min (bands at 397 k-points) on 4 vCPUs (Intel Xeon), summing to 5.3 min.", "Together these used 85 vCPU-minutes."]}}